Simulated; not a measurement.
{"formula": "Pd2PbBi", "space_group": "Cm", "property": "surface energy and work function", "of": {"face": "(1 1 -1)", "terminations": ["Pb, with Pd at 0.45 Å beneath it as cut", "Bi, with Pd at 0.49 Å beneath it as cut"]}, "method": {"name": "r²SCAN on a slab", "program": "dft", "known_error": "In our r²SCAN tests, work functions were 0.2 eV too low on average and up to 0.7 (37 faces of 16 crystals), and five elements' mean surface energies within 21% of measurement; compounds' are untested."}, "notes": ["The surface stress is rough: in our test on one face of a metal, it went from 0.8 to 1.9 N/m with the mesh and the thickness.", "The slab's two sides differ, so its energy and stress are their means, and any pair of numbers is in the order of the terminations.", "The slab is bare and stoichiometric. A learned potential (PET-OMat) chose its cut and starting positions, from which r²SCAN relaxed it, with its middle held. A reconstruction may have been missed, and no other thickness was tried.", "The values leave out spin–orbit coupling."], "caution": "The crystal's structure or ground state is in some doubt; see the notes after the results.", "values": {"mean_surface_energy_J_per_m2": 0.68, "work_function_eV": [4.29, 4.25], "mean_tensile_surface_stress_averaged_over_directions_N_per_m": 1.1, "outer_atoms_move_out_from_slab_middle_A": [{"Pb": -0.05}, {"Bi": -0.12}]}, "structure": {"cell": {"a": 7.271, "b": 8.727, "c": 5.625, "beta": 108.38}, "sites": [["Pd", "2a", 0, 0, 0], ["Pd", "2a", 0.4081, 0, 0.9884], ["Pd", "4b", 0.0466, 0.2566, 0.3382], ["Pb", "2a", 0.3189, 0, 0.4573], ["Pb", "2a", 0.8335, 0, 0.455], ["Bi", "4b", 0.1814, 0.2751, 0.8926]], "relaxed_in": "r²SCAN", "starting_structure": "a calculated one from the Materials Project", "slab": {"atoms": 24, "thickness_A": 13.1, "surface_cell": {"a": 5.68, "b": 7.14, "gamma": 107.6}}}, "ground_state": {"method": "r²SCAN", "program": "dft", "energy_above_hull_meV_per_atom": 15, "magnetic_order": "none"}, "notes_on_the_results": {"notes": ["The cut breaks 10.3 Pd–Bi (2.95 to 2.97 Å), 10.3 Pd–Pb (2.85 to 3.16 Å) and 2.6 Pd–Pd (2.89 Å) bonds per nm², besides 5.2 Pb–Bi (3.57 to 3.58 Å) and 2.6 Pb–Pb (3.52 Å) contacts, for the two new faces together.", "Another cut of this face gives 0.72 J/m², as the mean of its two sides.", "The remaining notes are on the crystal's structure and ground state.", "The crystal lies 15 meV per atom above another structure of this formula, one built by analogy with a form of Pd₂SnBi, in space group Pmmn."]}, "run_times": {"this_property": ["The learned potential PET-OMat, first guess at the structure, which DFT may not use (8 atoms): 9 s on 4 vCPUs (AMD EPYC).", "The learned potential PET-OMat, screening and relaxations of candidate slabs, 3 runs (at most 112 atoms): from 64 s (1 face) to 4.3 min (13 faces) on 16 vCPUs (AMD EPYC), summing to 6.5 min.", "r²SCAN relaxation in a fixed cell (24 atoms, 49 k-points, cell with vacuum, 4 steps): 2.8 min on 4 vCPUs (Intel Xeon 6975P-C).", "r²SCAN relaxation in a fixed cell, 4 runs (24 atoms, cell with vacuum, 5 steps): from 55 s to 81 s (both of those: 49 k-points) on 16 vCPUs (AMD EPYC), summing to 4.6 min.", "r²SCAN single point, 4 runs (24 atoms, cell with vacuum): from 52 s to 1.7 min (both of those: 100 k-points) on 16 vCPUs (AMD EPYC), summing to 5.1 min.", "r²SCAN single point, 3 runs (8 atoms): from 1.9 min (1,300 k-points) to 4.1 min (1,200 k-points) on 4 vCPUs (Intel Xeon 6975P-C), summing to 9.4 min.", "r²SCAN single point (24 atoms, 100 k-points, cell with vacuum): 6 s on one H100 GPU.", "Together these used 5.2 vCPU-hours and 6 s of an H100.", "These runs were for 5 cuts of its faces together."]}}